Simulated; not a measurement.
{"formula": "Sc10In3Sb3", "space_group": "P-62m", "property": "plasma frequency and Fermi velocity", "method": {"name": "r²SCAN", "program": "The DFT code and BoltzTraP2 26.3.1", "known_error": "In our tests on 28 metals, its plasma frequencies missed the measured ones by 13% in the median and were mostly too high, most of all in the magnets Fe and FeSn, at 1.7 and 2.6 times the measured."}, "notes": ["BoltzTraP2 interpolated the bands from 128 irreducible k-points. The sums over the Fermi surface are at 300 K, without spin–orbit coupling. The plasma frequency is Drude's, unscreened. All electrons are taken to have one mean free path λ, which isn't calculated. Correlations that make electrons heavier are left out.", "These are the figures of the magnetic order that is given, and can change much with that order."], "caution": "The crystal's structure or ground state is in some doubt; see the notes after the results.", "structure": {"cell": {"a": 8.416, "c": 6.088}, "sites": [["Sc", "3f", 0.2366, 0, 0], ["Sc", "3g", 0.7635, 0, 0.5], ["Sc", "4h", "1/3", "2/3", 0.2467], ["In", "3f", 0.6063, 0, 0], ["Sb", "3g", 0.3942, 0, 0.5]], "relaxed_in": "r²SCAN", "starting_structure": "a calculated one, made by putting other elements into a structure from the Materials Project or the Crystallography Open Database and relaxing it with the learned potential PET-OMat"}, "values": {"plasma_frequency_eV": 1.43, "rms_fermi_velocity_1e5_m_per_s": 1.93, "resistivity_times_mean_free_path_1e-16_ohm_m2": 49.6, "lowest_plasma_frequency_eV": 1.11, "highest_plasma_frequency_eV": 1.57, "resistivity_times_mean_free_path_along_best_axis_1e-16_ohm_m2": 42.4, "resistivity_times_mean_free_path_along_worst_axis_1e-16_ohm_m2": 75.2, "spin_polarisation_of_current_percent": 13}, "ground_state": {"method": "r²SCAN", "program": "dft", "energy_above_hull_meV_per_atom": 0, "magnetic_order": "ferromagnetic", "kind_of_order_is_decided_in_this_method": false}, "notes_on_the_results": {"notes": ["The plasma frequency is 1.57 eV in the ab plane and 1.11 along c, with a root mean square of 1.43.", "The resistivity times λ is 42.4 × 10⁻¹⁶ Ω m² in the ab plane and 75.2 along c, with a harmonic mean of 49.6.", "The mean plasma frequency is 1.07 eV for the majority spin and 0.94 eV for the minority spin, which add in squares. In these sums the two spins have 0.21 and 0.28 states per eV and atom, with root-mean-square velocities of 2.22 and 1.68 × 10⁵ m/s. With one relaxation time, the current's spin polarisation is 13%, in favour of the majority spin.", "The remaining notes are on the crystal's structure and ground state.", "The magnetic order is undecided, since a rougher run with opposed spins, which are slight within the atomic spheres, ended near or below parallel spins and wasn't followed up. DFT often gives a metal weak moments that the real one lacks, so this one's may not be real."]}, "run_times": {"this_property": ["r²SCAN single point with band energies, 5 runs (16 atoms, 288 k-points, spin-polarised): from 58 s (bands at 35 k-points) to 2.4 min (bands at 320 k-points) on 16 vCPUs (AMD EPYC), summing to 8.1 min.", "BoltzTraP2, band interpolation and Boltzmann transport, 3 runs (16 atoms, 20 bands): from 4 s (35 irreducible k-points) to 5 s (60 irreducible k-points) on 4 vCPUs (Intel Xeon), summing to 13 s.", "Together these used 2.2 vCPU-hours."]}}